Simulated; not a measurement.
{"formula": "PdTi2S4", "space_group": "Fd-3m", "property": "plasma frequency and Fermi velocity", "method": {"name": "r²SCAN", "program": "The DFT code and BoltzTraP2 26.3.1", "known_error": "In our tests on 28 metals, its plasma frequencies missed the measured ones by 13% in the median and were mostly too high, most of all in the magnets Fe and FeSn, at 1.7 and 2.6 times the measured."}, "notes": ["BoltzTraP2 interpolated the bands from 195 irreducible k-points. The sums over the Fermi surface are at 300 K, without spin–orbit coupling. The plasma frequency is Drude's, unscreened. All electrons are taken to have one mean free path λ, which isn't calculated. Correlations that make electrons heavier are left out."], "caution": "Some of these results are doubtful; see the notes after them.", "values": {"plasma_frequency_eV": 1.35, "rms_fermi_velocity_1e5_m_per_s": 2.44, "resistivity_times_mean_free_path_1e-16_ohm_m2": 70.7}, "structure": {"origin_choice": 2, "cell": {"a": 10.109}, "sites": [["Pd", "8a", 0.125, 0.125, 0.125], ["Ti", "16d", 0.5, 0.5, 0.5], ["S", "32e", 0.2582, 0.2582, 0.2582]], "relaxed_in": "r²SCAN", "starting_structure": "a calculated one from the Alexandria database"}, "ground_state": {"method": "r²SCAN", "program": "dft", "energy_above_hull_meV_per_atom": 28, "magnetic_order": "none"}, "notes_on_the_results": {"notes": ["On their own k-mesh, these sums have 0.22 states per eV and atom at the Fermi level.", "In this method it has few carriers, whose number rests on a slight overlap of the bands, so these figures are only rough.", "The remaining notes are on the crystal's structure and ground state.", "Another structure of this formula, one built by analogy with a form of NiTi₂S₄, in space group C2/m, lies 21 meV per atom below the crystal."]}, "run_times": {"this_property": ["r²SCAN single point with band energies, 2 runs (14 atoms, 6×6×6 k-mesh): 11 s (bands at 20 k-points) and 14 s (bands at 35 k-points) on 4 vCPUs (AMD EPYC).", "r²SCAN single point with band energies, 5 runs (14 atoms, 6×6×6 k-mesh): from 8 s (bands at 84 k-points) to 19 s (bands at 320 k-points) on 16 vCPUs, summing to 67 s.", "BoltzTraP2, band interpolation and Boltzmann transport, 4 runs (14 atoms, 6 bands): from 3 s (35 irreducible k-points) to 4 s (195 irreducible k-points) on 4 vCPUs, summing to 14 s.", "Together these used 20 vCPU-minutes."]}}